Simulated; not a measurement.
{"formula": "NbRhSb", "space_group": "F-43m", "property": "shifts of the vibrations at Γ with pressure", "method": {"name": "harmonic modes at Γ, from force constants by displacements in r²SCAN, in cells with 2% less and more volume, with the shape and atoms relaxed, in the same magnetic order", "program": "The DFT code, with our own scripts for the modes and their slopes", "known_error": "In our only test on a metal, Sb, the slope was nearly twice the measured one, while in 14 insulators without moments, half of 62 measured slopes, all under 10 cm⁻¹ per GPa, were met within 0.4."}, "notes": ["A Grüneisen parameter is −d ln ν/d ln V, and a slope is that times the frequency over the bulk modulus, both at zero pressure and 0 K.", "In our tests on 20 non-magnetic metals in r²SCAN, 1.5 times the k-points along each axis changed the highest line's Grüneisen parameter by 3% or less in 18, and by 10 and 14% in the other two.", "In our tests, two codes' Grüneisen parameters differed by up to 0.15 for lines above 170 cm⁻¹, and mostly by up to 0.4 for those from 90 to 150, and none under 90 was compared.", "The k-points can move a metal's low modes far: in our tests a denser mesh raised one by half in one metal, and made a large imaginary one real in another.", "Wavevectors q are in the reciprocal axes of the conventional cell.", "The values leave out spin–orbit coupling.", "The remaining notes are on the crystal's structure and ground state.", "r²SCAN can give a metal moments that are too large, or that the real one lacks, and can choose the wrong order."], "caution": "Some of these results are doubtful; see the notes after them.", "structure": {"cell": {"a": 6.191}, "sites": [["Nb", "4a", 0, 0, 0], ["Rh", "4c", 0.25, 0.25, 0.25], ["Sb", "4b", 0.5, 0.5, 0.5]], "relaxed_in": "r²SCAN", "starting_structure": "a calculated one from the Materials Project"}, "values": {"highest_mode_slope_cm-1_per_GPa": 2.8, "highest_mode_gruneisen_parameter": 2.21, "least_gruneisen_parameter_of_modes_from_50_cm-1": 2.01, "modes": [{"frequency_cm-1": 179, "symmetry": "T2", "allowed_in": "Raman and infrared", "gruneisen_parameter": 2.01, "slope_cm-1_per_GPa": 2.2, "kinetic_energy_and_motion": "Sb 51%, Nb 47%"}, {"frequency_cm-1": 207, "symmetry": "T2", "allowed_in": "Raman and infrared", "gruneisen_parameter": 2.21, "slope_cm-1_per_GPa": 2.8, "kinetic_energy_and_motion": "Rh 66%, Nb 23%; stretches Rh–Sb"}], "bulk_modulus_GPa": 163}, "ground_state": {"method": "r²SCAN", "program": "dft", "energy_above_hull_meV_per_atom": 160, "magnetic_order": "ferromagnetic"}, "notes_on_the_results": {"notes": ["If it's really a metal, free electrons largely hide the infrared lines.", "Its harmonic spectrum, by frozen waves, has a mode of 28i cm⁻¹ at q = (1/2, 1/2, 0), so the crystal may distort at 0 K, and all of this is for the undistorted structure. r²SCAN can invent an imaginary mode in a magnetic metal: in our test it gave a stable ferromagnet (hcp Co) a large one, in two programs.", "The remaining notes are on the crystal's structure and ground state.", "Learned potentials relaxed some other structures of this formula and put them higher, and DFT didn't calculate them, so one may still be lower."]}, "run_times": {"this_property": ["r²SCAN relaxation in a fixed cell, 3 runs (3 atoms, 15×15×15 k-mesh, spin-polarised, 1 step): 6 to 7 s each on 16 vCPUs (AMD EPYC), summing to 19 s.", "r²SCAN finite-difference Γ-point phonons with their ground state, 3 runs (3 atoms, 15×15×15 k-mesh, spin-polarised): 83 to 95 s each on 16 vCPUs (AMD EPYC), summing to 4.4 min.", "Together these used 76 vCPU-minutes."]}}